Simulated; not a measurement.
{"formula": "K5H4Cl", "space_group": "R-3m", "property": "relaxed structure and formation energy", "method": {"name": "r²SCAN", "program": "dft", "known_error": "On compounds other than oxides and halides in our tests, it missed measured formation enthalpies by 0.06 eV per atom and volumes by 1.6% on average. Its competing phases and elements may have used any of our builds. Put on one zero, their energies agreed within 0.13 meV per atom in nine of ten, but about one magnetic run in fifty ended in another state."}, "notes": ["A learned potential took the relaxation's first steps, and DFT finished it. No distortion of lower symmetry was looked for, except any that an order of spins or orbitals brings, so the crystal may be unstable against one.", "The hull is built from a list of measured and predicted phases of these elements, in the same method. Most of those were relaxed by a learned potential and then loosely by DFT, which in a few left the potential's cell as it was.", "The formation energy leaves out zero-point energy, which matters with so much hydrogen.", "A label such as K1 counts that element's sites, in the structure's order.", "The formation energy is relative to bcc K, H₂ molecules and Cl₂ molecules.", "Our list of phases has no other structure of this formula, so none was compared.", "The gap in r²SCAN is typically 20 to 30% too narrow, by our tests."], "values": {"formation_energy_eV_per_atom": -0.671, "energy_above_hull_meV_per_atom": 10, "cohesive_energy_eV_per_atom": 2.16, "band_gap_eV": 4.07, "gap_is_direct": true, "least_direct_gap_eV": 4.07, "density_g_per_cm3": 1.59, "volume_Å3_per_atom": 24.53, "magnetic_order": "none", "dimensions_of_bonding": 3, "is_polar": false, "nearest_neighbours_Å": {"K–H": 2.87, "K–Cl": 3.07}, "neighbours": {"K1": "6 H at 2.87 Å [KH₆ octahedron]", "K2": "3 H at 2.87 Å and 3 Cl at 3.07 Å [KH₃Cl₃ octahedron, uneven bonds, angles 84 to 92°]", "K3": "6 H at 2.87 Å [KH₆ octahedron]", "H1": "6 K at 2.87 Å", "H2": "6 K at 2.87 Å", "Cl": "6 K at 3.07 Å"}, "shortest_distances_of_other_pairs_Å": {"K–K": 4.0}, "lowest_mixture_of_other_formulas": [{"formula": "KH", "space_group": "Fm-3m", "share_of_atoms": 0.8, "formation_energy_eV_per_atom": -0.292, "structure_is_from": "the Materials Project"}, {"formula": "KCl", "space_group": "Fm-3m", "share_of_atoms": 0.2, "formation_energy_eV_per_atom": -2.238, "structure_is_from": "the Materials Project"}], "energy_above_that_mixture_meV_per_atom": 10}, "structure": {"cell": {"a": 4.107, "c": 50.393}, "sites": [["K", "3a", 0, 0, 0], ["K", "6c", 0, 0, 0.2055], ["K", "6c", 0, 0, 0.3972], ["H", "6c", 0, 0, 0.0958], ["H", "6c", 0, 0, 0.3014], ["Cl", "3b", 0, 0, 0.5]], "relaxed_in": "r²SCAN", "before_relaxation": {"source": "a calculated one from the Alexandria database", "space_group": "R-3m", "cell": {"a": 4.117, "c": 50.556}, "sites": [["K", "3a", 0, 0, 0], ["K", "6c", 0, 0, 0.2058], ["K", "6c", 0, 0, 0.3969], ["H", "6c", 0, 0, 0.0954], ["H", "6c", 0, 0, 0.3016], ["Cl", "3b", 0, 0, 0.5]]}}, "notes_on_the_results": {"notes": ["The relaxed crystal is itself among the listed phases, one from Alexandria.", "No moments survive from a start with parallel spins.", "The band gap is direct, at the zone-boundary point k = (0, 0.5, 1). Here k is in the reciprocal axes of the conventional cell."]}, "run_times": {"relaxation_and_ground_state": ["The learned potential PET-MAD, first guess at the structure, which DFT may not use (10 atoms): 11 s on 4 vCPUs (AMD EPYC).", "r²SCAN single point (10 atoms, 49 k-points, spin-polarised): 9 s on 4 vCPUs (Intel Xeon).", "r²SCAN relaxation (10 atoms, 49 k-points, 5 steps): 10 s on 4 vCPUs (Intel Xeon).", "r²SCAN relaxation (10 atoms, 196 k-points, 2 steps): 4 s on 16 vCPUs (Intel Xeon).", "r²SCAN single point with band energies, 2 runs (10 atoms, 49 k-points): 8 s (bands at 28 k-points) and 8 s (bands at 8 k-points) on 4 vCPUs (Intel Xeon).", "Together these used 4.1 vCPU-minutes."]}}